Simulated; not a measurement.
{"formula": "Ta2O3(SeO4)2", "space_group": "R-3m", "property": "Bader charges", "method": {"name": "r²SCAN+rVV10, with Bader's analysis of the density", "program": "our DFT code", "known_error": "In our tests on over 100 crystals, our DFT code's and VASP's mean charges of an element differed by 0.01 e in the median, and by about 0.3 e at most, in perchlorates, where our DFT code's match a calculation with all the electrons."}, "notes": ["Sites are numbered by element in the order of the structure's list, and are given only where an element's atoms differ by 0.05 e or more.", "A Bader charge is not an oxidation state: in a salt it's usually smaller, and in an alloy it also counts how the atoms share the space.", "Our own script averages the atoms' charges, and gives any maximum of the density on a bond between two like atoms of a non-metal or metalloid to those atoms.", "The values leave out spin–orbit coupling.", "The remaining notes are on the crystal's structure and ground state.", "In a wide-gap oxide of Ti, V, Nb, Ta, Mo or W, the gap in r²SCAN+rVV10 is typically 0 to 15% below the measured edge of absorption, by our tests."], "values": {"mean_charges_e": {"Ta": 3.12, "Se": 3.11, "O": -1.13}, "charges_of_unlike_sites_e": {"O1": -1.01, "O2": -1.16, "O3": -1.16}, "mean_basin_volumes_Å3": {"Ta": 9.0, "Se": 7.7, "O": 15.9}}, "structure": {"cell": {"a": 5.44, "c": 24.887}, "sites": [["Ta", "6c", 0, 0, 0.1246], ["Se", "6c", 0, 0, 0.3822], ["O", "6c", 0, 0, 0.3184], ["O", "9d", 0.5, 0, 0.5], ["O", "18h", 0.1619, 0.8381, 0.5923]], "relaxed_in": "r²SCAN+rVV10", "starting_structure": "a calculated one, made by putting other elements into a structure from the Materials Project or the Crystallography Open Database and relaxing it with the learned potential PET-OMat"}, "ground_state": {"method": "r²SCAN+rVV10", "program": "our DFT code", "energy_above_hull_meV_per_atom": 37, "magnetic_order": "none"}, "run_times": {"this_property": ["Our DFT code, r²SCAN+rVV10 single point with Bader charges (15 atoms, 196 k-points): 25 s on 4 vCPUs (AMD EPYC)."]}}